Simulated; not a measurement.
{"formula": "SrCa2SnS4", "space_group": "P2/m", "property": "effective masses", "method": {"name": "r²SCAN+rVV10 without spin–orbit coupling or phonons, as the bare bands' conductivity masses, averaged over each edge's carriers at 300 K", "program": "The DFT code and BoltzTraP2 26.3.1", "known_error": "In our tests against HSE06 with spin–orbit coupling, r²SCAN's mean masses were 8% off for the electrons of 12 semiconductors and 13% off for the holes of nine, which were mostly too light."}, "notes": ["A carrier's mass is the harmonic mean over directions.", "The distance to the next band is the least at one k-point, among the states within 0.1 eV of the edge.", "Spin–orbit coupling on its heavy atoms can change the masses markedly.", "Coordinates of k are in the reciprocal axes of the conventional cell.", "The remaining notes are on the crystal's structure and ground state.", "The gap in r²SCAN+rVV10 is typically 20 to 30% too narrow, by our tests."], "structure": {"cell": {"a": 7.083, "b": 4.096, "c": 7.151, "beta": 109.34}, "sites": [["Sr", "1a", 0, 0, 0], ["Ca", "1f", 0, 0.5, 0.5], ["Ca", "1g", 0.5, 0, 0.5], ["Sn", "1e", 0.5, 0.5, 0], ["S", "2m", 0.2481, 0, 0.7381], ["S", "2n", 0.2561, 0.5, 0.2628]], "relaxed_in": "r²SCAN+rVV10", "starting_structure": "a calculated one from the Alexandria database"}, "values": {"electron_mass_mₑ": 0.48, "electron_masses_by_direction_mₑ": {"along b": 0.36, "at 2° from [101]": 0.39, "at 2° from [10−1]": 1.1}, "electron_density_of_states_mass_mₑ": 0.64, "effective_density_of_conduction_states_at_300_K_per_cm3": 1.3e+19, "conduction_bottom_at": "Γ", "distance_to_the_next_conduction_band_eV": 0.03, "hole_mass_mₑ": 0.78, "hole_masses_by_direction_mₑ": {"at 15° from the normal to the ab plane": 0.42, "along b": 0.87, "at 15° from a": 2.8}, "hole_density_of_states_mass_mₑ": 0.92, "effective_density_of_valence_states_at_300_K_per_cm3": 2.2e+19, "valence_top_at": "zone-boundary point k = (0, 0, 0.5)", "distance_to_the_next_valence_band_eV": 1.35}, "ground_state": {"method": "r²SCAN+rVV10", "program": "dft", "energy_above_hull_meV_per_atom": 55, "magnetic_order": "none"}, "run_times": {"this_property": ["r²SCAN+rVV10 single point with band energies, 2 runs (8 atoms, 54 k-points): 8 s (bands at 5 k-points) and 17 s (bands at 78 k-points) on 4 vCPUs (AMD EPYC).", "r²SCAN+rVV10 single point with band energies, 4 runs (8 atoms, 54 k-points): from 8 s (bands at 259 k-points) to 14 s (bands at 320 k-points) on 16 vCPUs (AMD EPYC), summing to 45 s.", "BoltzTraP2, band interpolation and Boltzmann transport (8 atoms, 4 bands, 590 irreducible k-points): 25 s on 4 vCPUs (AMD EPYC).", "Together these used 15 vCPU-minutes."]}}